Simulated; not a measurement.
{"material": "amorphous Sn₅₉In₂₇Ga₁₄ oxide", "nominal_atomic_percent": {"Ga": 5.01, "In": 9.66, "O": 64.22, "Sn": 21.11}, "how_its_cells_were_made": "The learned potential PET-MAD-S 1.6 cooled 6 melts of about 100 atoms (starting temperature 3400 to 3700 K) at 75 to 81 K/ps, with its pressure corrected to DFT's, to 45% of their starting temperature, and then to 300 K in a few ps. VASP, in r²SCAN+rVV10 without spin, then relaxed each glass's atoms and volume at 0 K. Springs kept the hot anions from pairing. So fast a quench leaves more disorder than a real glass has, and the composition may really crystallise or unmix.", "cell": "Number 1 of 6. One cell's values scatter about the glass's.", "atoms_in_the_cell": {"Ga": 5, "In": 9, "O": 63, "Sn": 21}, "structure": {"method": "A learned potential's quench, last relaxed in r²SCAN+rVV10 by our DFT code.", "cubic_cell_side_angstrom": 10.733, "positions_angstrom": {"Ga": [[2.8, 9.14, 3.31], [10.44, 6.19, 5.62], [4.86, 10.65, 10.37], [8.42, 5.01, 3.97], [8.74, 1.77, 4.19]], "In": [[6.4, 2.53, 10.15], [5.9, 10.14, 4.16], [1.78, 6.18, 1.99], [2.63, 9.36, 6.49], [3.51, 2.88, 7.57], [5.65, 3.15, 5.4], [5.12, 4.54, 2.5], [3.17, 6.22, 5.41], [1.89, 3.76, 4.2]], "O": [[10.1, 8.29, 10.03], [1.3, 5.35, 5.53], [3.6, 3.93, 5.76], [3.14, 7.91, 1.99], [2.51, 6.25, 10.7], [6.53, 4.02, 0.86], [7.38, 0.79, 3.41], [7.84, 7.73, 0.76], [3.28, 0.82, 0.12], [4.59, 9.69, 5.89], [6.56, 4.57, 7.21], [7.98, 8.52, 4.17], [0.38, 2.43, 5.05], [1.86, 1.66, 8.06], [10.49, 7.98, 6.09], [4.98, 6.74, 6.19], [7.54, 6.29, 2.77], [0.79, 4.34, 2.39], [0.27, 0.36, 10.52], [6.3, 8.64, 8.4], [5.36, 6.19, 1.08], [4.78, 3.4, 9.18], [7.55, 6.42, 9.32], [3.69, 9.95, 8.55], [9.82, 6.33, 3.84], [8.08, 2.87, 8.98], [7.74, 2.49, 5.63], [10.48, 6.08, 8.15], [9.02, 8.93, 7.89], [5.17, 7.97, 3.75], [5.03, 2.64, 3.39], [6.33, 4.92, 4.34], [8.14, 10.43, 10.3], [4.77, 8.82, 10.66], [3.73, 3.6, 1.13], [9.78, 0.19, 5.13], [4.06, 10.52, 3.05], [9.3, 5.08, 0.7], [10.07, 1.53, 2.67], [0.21, 7.55, 1.82], [4.58, 6.32, 9.05], [2.33, 4.28, 8.8], [6.43, 9.49, 2.09], [10.71, 3.01, 10.36], [2.21, 7.61, 7.85], [2.42, 8.14, 4.8], [4.98, 1.63, 6.71], [1.31, 10.0, 2.56], [7.56, 7.26, 6.36], [3.24, 5.36, 3.4], [9.34, 9.66, 1.97], [8.46, 1.95, 0.7], [1.93, 9.07, 10.37], [5.94, 0.67, 9.11], [1.76, 0.26, 5.47], [10.34, 3.32, 7.51], [9.51, 0.84, 7.83], [7.1, 10.34, 6.01], [9.01, 4.99, 5.76], [5.72, 1.08, 0.94], [0.97, 9.96, 7.82], [8.63, 3.44, 3.17], [2.26, 2.0, 3.04]], "Sn": [[9.02, 7.72, 2.57], [9.92, 3.37, 1.58], [3.94, 1.62, 2.02], [1.98, 0.16, 9.41], [0.38, 4.41, 8.96], [7.45, 5.74, 0.54], [0.34, 1.2, 6.7], [8.74, 9.19, 5.93], [6.22, 6.53, 7.79], [9.39, 1.39, 9.7], [3.76, 4.75, 10.19], [3.32, 7.86, 9.54], [0.81, 0.79, 3.76], [8.03, 8.52, 9.59], [0.29, 9.31, 0.85], [8.36, 3.65, 7.13], [6.48, 6.93, 4.74], [5.63, 10.47, 7.38], [0.16, 8.07, 8.16], [7.73, 0.2, 1.54], [5.14, 8.04, 1.74]]}}, "density": {"method": "The volume that VASP's r²SCAN+rVV10 gave after the learned potential's quench.", "known_error": "It was 4% from the measured density (root mean square) in 45 oxide glasses and dense films.", "g_per_cm3": 6.56}, "thermal_conductivity": {"method": "Calculated by the harmonic theory of Allen and Feldman, in r²SCAN+rVV10 without spin, by our plane-wave PAW DFT code. That relaxed the cell's atoms again at its volume, to 0.003 eV/Å, and found its force constants by perturbation theory, at 500 eV and Γ. They were interpolated to 4×4×4 wavevectors, with the long-ranged forces of the Born charges. A mode's diffusivity sums its couplings to the others by the heat flux, and we gave that sum's delta function a Gaussian's standard deviation of 1.1 meV, which is four spacings of the lower half of the modes. The modes have Bose–Einstein statistics, and the structure is frozen at every temperature. Anharmonicity, the long free paths of sound waves, any electrons' heat and a film's interfaces are left out.", "known_error": "It usually reads low, and it failed its check on films. For about 55 bulk oxide glasses at room temperature, it gave a median 0.8 of the measured value, and 0.65 to 1.1 for eight in ten. About a quarter of those were measured as diffusivities, which we multiplied by our own heat capacities. For 19 oxide and nitride films the median was 0.8 too, but that range was 0.5 to 1.6, and it predicted the changes between one laboratory's films no better than assuming none. In–Zn and In–Ga–Zn oxides read 0.45 to 0.75, and no oxide of Hf or Zr could be checked. Other temperatures are nearly unchecked, and the cold values can be much lower still, as Si₃N₄'s was at 100 K.", "at_300_k_w_per_m_k": 0.815, "along_x_y_and_z_at_300_k_w_per_m_k": [0.748, 0.812, 0.883], "by_temperature_w_per_m_k": {"100 K": 0.449, "150 K": 0.596, "200 K": 0.696, "250 K": 0.766, "300 K": 0.815, "400 K": 0.874, "500 K": 0.907, "600 K": 0.927}}, "dielectric_response": {"method": "Perturbation theory in r²SCAN+rVV10 by our DFT code, on a shifted 2×2×2 mesh, with the ions' part from the harmonic modes at Γ. One soft mode can dominate that part in a cell.", "known_error": "These weren't themselves checked against measurements. In 356 oxide cells both constants were a median 2% above those of a method in VASP, whose static constant erred by about 25% against measured oxides. That one was 1.6 to 1.8 times too high for five of nine films with much La or Zr, and only 0.4 to 0.6 of the four highest measured constants, those of Nb₂O₅, SrTa₂O₆, LaLuO₃ and a bismuth borate.", "electronic_dielectric_constant": 4.33, "static_dielectric_constant": 15.9, "mean_born_charges_e": {"Ga": 3.03, "In": 3.37, "O": -2.1, "Sn": 4.12}}, "run_times": ["r²SCAN+rVV10 relaxation, perturbation theory with a field and Allen–Feldman sums in our DFT code (98 atoms): 700 s on 16 vCPUs (AMD EPYC)."]}